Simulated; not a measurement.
{"formula": "Na2Pa2USe6", "space_group": "C2/m", "property": "magnetic ground state among collinear orders", "method": {"name": "r²SCAN+rVV10", "program": "dft", "known_error": "On compounds of Ce, Yb and the actinides in our tests, it told rightly whether a magnet has a net moment or is an antiferromagnet in 29 of 41, and gave moments to 30 of 43 that have no magnetic order. Its competing phases and elements may have used any of our builds. Put on one zero, their energies agreed within 0.13 meV per atom in nine of ten, but about one magnetic run in fifty ended in another state."}, "notes": ["The moments are spins alone, and a site's is that within a sphere whose radius is about 0.4 of its atom's shortest bond.", "A label such as Se1 counts that element's sites, in the structure's order.", "The values with spin–orbit coupling rest on a further run, with no atom moved and the spins started along c. All the others leave it out. A small change in an actinide's spin doesn't show that the coupling matters little.", "Few compounds of Pa have been made, so a missing competing phase is likelier than usual.", "A partly filled 5f shell has several states in r²SCAN, and a calculation can end in one that is up to 0.1 eV per atom above the lowest, with another gap and another ranking of the magnetic orders.", "The moments on protactinium and uranium are the spins alone, without the orbital moment, which opposes the spin and is usually as large or larger. The real moments on protactinium and uranium, and their order, may be quite different, or they may vanish.", "r²SCAN puts the filled 5f levels of protactinium and uranium too high and the empty ones too low, so the real gap may be much wider than r²SCAN's.", "The ground state's band edges weren't searched for again with spin–orbit coupling, so its gap with that may be too wide. The ground state's two gaps alone don't show whether spin–orbit coupling has inverted the bands."], "caution": "Some of these results are doubtful; see the notes after them.", "structure": {"cell": {"a": 7.114, "b": 12.322, "c": 7.361, "beta": 108.45}, "sites": [["Na", "4g", 0, 0.1661, 0], ["Pa", "4h", 0, 0.3364, 0.5], ["U", "2c", 0, 0, 0.5], ["Se", "4i", 0.2574, 0, 0.2575], ["Se", "8j", 0.2465, 0.1702, 0.7368]], "relaxed_in": "r²SCAN+rVV10", "starting_structure": "a calculated one from the Alexandria database"}, "values": {"magnetic_order": "antiferromagnetic", "kind_of_order_is_decided_in_this_method": false, "net_moment_μB_per_formula_unit": 0.0, "site_moments_μB": {"Pa": [1.11, -1.11], "U": [2.57, -2.57], "Se1": [0.03, -0.03], "Se2": [0.03, -0.03]}, "with_spin_orbit": {"sizes_of_spin_moments_μB": {"Pa": 1.0, "U": 2.44}}, "without_it_on_the_same_k_points": {"sizes_of_spin_moments_μB": {"Pa": 1.11, "U": 2.57}}}, "ground_state": {"method": "r²SCAN+rVV10", "program": "dft", "energy_above_hull_meV_per_atom": 68}, "notes_on_the_results": {"notes": ["By their coarse meshes of k-points, the list's energies can be several meV off.", "The magnetic order is undecided, since the lowest states are too close to rank with confidence. One of them has a net moment of 6.0 μB per formula unit, and the values are for another. Spins are parallel out to 7.11 Å, and opposed in all of the Pa–Pa pairs at 7.36 Å and in all of the U–U pairs at 7.36 Å. The spins form alternating (001) layers, 7.0 Å apart.", "This is the lowest state found from 15 collinear starts. The list's distances and energies, per Pa or U atom, are from rougher runs with fewer k-points, on the structure relaxed from parallel spins. With the full k-points, and relaxed only where that promised a gain, this state lies 1.1 meV per Pa or U atom below parallel spins. Relaxing this order promised next to no gain, so its structure is the one to which the parallel start relaxed. The list leaves out further states, from +38 up."]}}